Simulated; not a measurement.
{"title": "The residual resistivity of Ir (fcc) with Ga on sites of Ir, 12.0 for each 100 of all its sites", "composition, at.%": {"Ir": 88.0, "Ga": 12.0}, "the perfect crystal": "Ir (fcc), Fm-3m (225)", "series": ["The residual resistivity of Ir (fcc) with Ga on sites of Ir", "The residual resistivity of Ir (fcc) with defects, about 12 for each 100 of all the crystal's sites", "The residual resistivity of metals with Ga on sites of the host, about 12 for each 100 of all the crystal's sites"], "method": "The Kubo–Greenwood formula, summed by our own script on the levels and velocities of plane-wave PAW DFT in VASP 6.6.1, in r²SCAN, PBEsol and LDA, all on structures that PBEsol relaxed at 400 eV on 2×2×2 k-points. Each method has one self-consistent run on each cell, on 8 other inequivalent k-points, at 400 eV, with a Gaussian smearing of 0.1 eV and the PBE PAW datasets Ga and Ir. The runs have no spin, and no moments were tried. A periodic cell conducts perfectly by itself, so each one's conductivity, as a mean over directions, was summed with an added scattering rate η of 0.1 to 0.5 eV (a Lorentzian's half width), and fitted to 1/(ρ + aη) + cη. The result is the cells' mean ρ, and the extrapolation is our own. The atoms are at rest, so it leaves out phonons, as well as grain boundaries, surfaces, spin–orbit coupling and localisation beyond the cell.", "structures found by": "Three supercells of different shapes each had 208 Ir sites. In each, 25 random Ir atoms were replaced by Ga. Each cell was shaken and relaxed on the learned potential PET-MAD, and PBEsol then relaxed its atoms and its cell. The disorder is frozen in, and wasn't annealed. We didn't calculate whether the crystal would hold so much, or would hold it in this form, so a real film may instead have other defects, clusters or a second phase.", "our tests": "We compared about 680 of our results with about 3 defects for each 100 sites, in PBEsol, with the dilute limit by another method and program, which they needn't match exactly. In hosts with ample carriers, about 530 defects with no spin gave a median of 0.99 times that limit, with four fifths between 0.78 and 1.22 times, and all between 0.3 and 2.5. Another 70 weak scatterers, whose limit is under 5 µΩ·cm, gave 0.8 to 2.3 times, and 34 that were run with spin 0.2 to 1.9. In semimetals and other hosts with few carriers, 46 gave 0.1 to 3.3 times. That leaves out the cases that we call unresolved and ten whose guests lay in another place, and no larger amount was compared. The functionals share these errors, so their spread is no bound on them.", "lab check": "This method narrowly passed its lab check on crystals. r²SCAN (or PBEsol, for three with moments) was off by a factor of 1.32 on average, where our limit for passing is 1.35, against the measured residual resistivities of 21 crystals with 2 to 26% of vacancies or solutes. It gave 0.6 to 1.3 times the measured value, but 3.5 times for one nitride whose perfect crystal is unstable. It put in the right order all ten pairs that differ only in amount, and whose measured values differ by over 20%. None had interstitials or exchanged atoms, and none was of NiAl, TiN, Ru, Mo, Rh or Ir.", "results": {"r²SCAN": {"the residual resistivity, in µΩ·cm": 52.6, "the same from each cell alone, µΩ·cm": [51.1, 54.6, 52.2], "the same from η of 0.2 to 0.6 eV, µΩ·cm": 53.3, "the same for the perfect crystal, which should give zero, µΩ·cm": 0.1, "states at the Fermi level, per eV and atom": 0.81, "the perfect crystal's states there": 0.81}, "PBEsol": {"the residual resistivity, in µΩ·cm": 51.3, "the same from each cell alone, µΩ·cm": [50.6, 53.1, 50.2], "the same from η of 0.2 to 0.6 eV, µΩ·cm": 52.0, "the same for the perfect crystal, which should give zero, µΩ·cm": 0.1, "states at the Fermi level, per eV and atom": 0.86, "the perfect crystal's states there": 0.84}, "LDA": {"the residual resistivity, in µΩ·cm": 50.6, "the same from each cell alone, µΩ·cm": [49.6, 52.4, 49.6], "the same from η of 0.2 to 0.6 eV, µΩ·cm": 51.3, "the same for the perfect crystal, which should give zero, µΩ·cm": 0.1, "states at the Fermi level, per eV and atom": 0.86, "the perfect crystal's states there": 0.84}}, "the methods' range, as % of their mean": 4, "the resistivity over the number of defects for each 100 of all the sites, µΩ·cm": {"r²SCAN": 4.4, "PBEsol": 4.3, "LDA": 4.2}, "each element's rough share of the states at the Fermi level within the atoms' spheres, in r²SCAN, %": {"Ir": 98, "Ga": 2}, "the relaxed cells, in PBEsol": {"density, g/cm³": 20.9, "the perfect crystal's density, g/cm³": 22.6, "swelling over the perfect crystal with as many sites, % by volume (unsure by 0.5 points or more)": 0.1, "the largest principal strain of any cell against the perfect crystal, at equal volumes, % (unsure by up to 2 points)": 0.2, "rms move of the atoms from their sites, Å": 0.04, "shortest and typical distance from an atom of the first element to the nearest of the second, Å": {"Ga–Ga": [2.72, 2.83], "Ga–Ir": [2.61, 2.67], "Ir–Ir": [2.65, 2.68]}}, "the first cell": {"vectors, Å": [[3.841, -9.606, 9.585], [3.827, -7.682, -11.493], [13.409, 5.757, 0.008]], "atoms, Å": [["Ga", 15.35, -13.48, -1.93], ["Ga", 19.14, -9.62, -1.9], ["Ga", 15.34, -11.45, 0.01], ["Ga", 7.71, -5.79, -9.55], ["Ga", 5.73, -9.6, -7.76], ["Ga", 11.5, -3.89, -7.65], ["Ga", 5.74, -11.55, -5.7], ["Ga", 15.34, -5.77, -1.91], ["Ga", 9.55, -13.4, 0.04], ["Ga", 5.73, -7.7, -5.77], ["Ga", 7.68, -9.61, -1.91], ["Ga", 13.43, -9.63, 3.86], ["Ga", 5.74, -5.76, -3.84], ["Ga", 9.61, -3.91, -1.94], ["Ga", 17.24, -3.84, 5.76], ["Ga", 1.93, -3.86, -5.75], ["Ga", 5.7, -3.85, -1.88], ["Ga", 7.58, -1.88, -1.95], ["Ga", 9.61, 0.04, -1.95], ["Ga", 3.83, -7.67, 0.0], ["Ga", 9.63, -1.94, 0.11], ["Ga", 9.52, -7.72, 5.74], ["Ga", 11.5, -5.76, 5.8], ["Ga", 13.47, -3.8, 5.77], ["Ga", 11.46, 3.85, 0.02], ["Ir", 17.21, -3.84, -9.6], ["Ir", 17.24, -5.78, -7.66], ["Ir", 17.24, -7.68, -5.71], ["Ir", 15.33, -11.5, -3.82], ["Ir", 17.25, -9.61, -3.82], ["Ir", 19.17, -7.69, -3.81], ["Ir", 17.21, -11.53, -1.92], ["Ir", 11.48, -5.79, -9.58], ["Ir", 13.4, -3.84, -9.56], ["Ir", 15.3, -1.93, -9.56], ["Ir", 9.57, -9.59, -7.65], ["Ir", 11.49, -7.67, -7.68], ["Ir", 13.41, -5.78, -7.65], ["Ir", 15.32, -3.84, -7.64], ["Ir", 9.57, -11.54, -5.73], ["Ir", 11.5, -9.59, -5.76], ["Ir", 13.41, -7.68, -5.74], ["Ir", 15.34, -5.78, -5.74], ["Ir", 17.23, -3.84, -5.77], ["Ir", 9.61, -13.44, -3.79], ["Ir", 11.51, -11.52, -3.83], ["Ir", 13.41, -9.61, -3.83], ["Ir", 15.31, -7.69, -3.84], ["Ir", 17.24, -5.76, -3.83], ["Ir", 9.57, -15.35, -1.91], ["Ir", 11.5, -13.48, -1.89], ["Ir", 13.4, -11.52, -1.91], ["Ir", 15.34, -9.57, -1.92], ["Ir", 17.23, -7.68, -1.91], ["Ir", 17.27, -9.59, 0.02], ["Ir", 19.17, -7.67, 0.01], ["Ir", 5.73, -7.65, -9.59], ["Ir", 9.6, -3.8, -9.58], ["Ir", 7.66, -7.72, -7.62], ["Ir", 9.6, -5.76, -7.64], ["Ir", 13.39, -1.93, -7.66], ["Ir", 15.31, -0.01, -7.66], ["Ir", 7.68, -9.66, -5.76], ["Ir", 9.57, -7.71, -5.73], ["Ir", 11.5, -5.8, -5.71], ["Ir", 13.42, -3.86, -5.74], ["Ir", 15.34, -1.9, -5.73], ["Ir", 7.68, -11.52, -3.82], ["Ir", 9.58, -9.6, -3.83], ["Ir", 11.5, -7.69, -3.81], ["Ir", 13.41, -5.76, -3.82], ["Ir", 15.33, -3.84, -3.81], ["Ir", 7.67, -13.43, -1.91], ["Ir", 9.61, -11.52, -1.92], ["Ir", 11.47, -9.6, -1.92], ["Ir", 13.43, -7.7, -1.9], ["Ir", 17.25, -3.83, -1.91], ["Ir", 7.68, -15.38, 0.01], ["Ir", 11.53, -11.52, 0.01], ["Ir", 13.41, -9.6, 0.03], ["Ir", 15.31, -7.72, 0.03], ["Ir", 17.23, -5.77, 0.01], ["Ir", 13.4, -11.53, 1.94], ["Ir", 15.33, -9.6, 1.96], ["Ir", 17.26, -7.69, 1.91], ["Ir", 3.83, -7.68, -7.67], ["Ir", 5.75, -5.77, -7.68], ["Ir", 7.68, -3.85, -7.64], ["Ir", 7.64, -5.77, -5.76], ["Ir", 9.59, -3.83, -5.73], ["Ir", 11.49, -1.91, -5.72], ["Ir", 13.4, -0.02, -5.75], ["Ir", 5.75, -9.61, -3.81], ["Ir", 7.67, -7.69, -3.86], ["Ir", 9.56, -5.77, -3.84], ["Ir", 11.49, -3.84, -3.84], ["Ir", 13.4, -1.93, -3.82], ["Ir", 15.34, 0.0, -3.83], ["Ir", 5.74, -11.52, -1.92], ["Ir", 9.59, -7.68, -1.91], ["Ir", 11.52, -5.77, -1.91], ["Ir", 13.4, -3.86, -1.9], ["Ir", 15.32, -1.94, -1.89], ["Ir", 7.65, -11.53, 0.0], ["Ir", 9.57, -9.63, 0.03], ["Ir", 11.5, -7.68, 0.02], ["Ir", 13.41, -5.78, 0.01], ["Ir", 15.32, -3.84, 0.03], ["Ir", 7.65, -13.46, 1.93], ["Ir", 9.58, -11.53, 1.92], ["Ir", 11.5, -9.61, 1.92], ["Ir", 13.42, -7.69, 1.94], ["Ir", 15.33, -5.77, 1.92], ["Ir", 17.23, -3.85, 1.93], ["Ir", 15.35, -7.68, 3.86], ["Ir", 17.24, -5.77, 3.85], ["Ir", 3.84, -5.76, -5.75], ["Ir", 5.74, -3.83, -5.77], ["Ir", 7.66, -1.92, -5.72], ["Ir", 3.84, -7.69, -3.83], ["Ir", 7.61, -3.85, -3.82], ["Ir", 9.52, -1.95, -3.74], ["Ir", 11.51, -0.01, -3.82], ["Ir", 13.44, 1.94, -3.83], ["Ir", 5.75, -7.7, -1.9], ["Ir", 7.65, -5.81, -1.92], ["Ir", 11.47, -1.93, -1.86], ["Ir", 13.41, -0.01, -1.9], ["Ir", 5.72, -9.61, 0.03], ["Ir", 7.66, -7.68, 0.01], ["Ir", 9.59, -5.77, 0.03], ["Ir", 11.54, -3.86, 0.03], ["Ir", 13.41, -1.93, 0.01], ["Ir", 15.32, -0.01, 0.0], ["Ir", 5.76, -11.51, 1.92], ["Ir", 7.68, -9.61, 1.92], ["Ir", 9.58, -7.69, 1.94], ["Ir", 11.48, -5.77, 1.95], ["Ir", 13.41, -3.86, 1.95], ["Ir", 15.33, -1.92, 1.94], ["Ir", 7.64, -11.54, 3.84], ["Ir", 9.58, -9.59, 3.83], ["Ir", 11.48, -7.68, 3.84], ["Ir", 13.41, -5.75, 3.85], ["Ir", 15.34, -3.84, 3.81], ["Ir", 13.42, -7.68, 5.75], ["Ir", 15.34, -5.8, 5.77], ["Ir", 3.82, -3.83, -3.82], ["Ir", 5.73, -1.91, -3.86], ["Ir", 7.67, 0.02, -3.87], ["Ir", 3.84, -5.74, -1.93], ["Ir", 11.5, 1.91, -1.92], ["Ir", 13.4, 3.83, -1.9], ["Ir", 5.77, -5.79, 0.0], ["Ir", 7.72, -3.8, -0.06], ["Ir", 11.52, 0.0, 0.03], ["Ir", 13.41, 1.91, 0.02], ["Ir", 5.75, -7.69, 1.92], ["Ir", 7.67, -5.75, 1.91], ["Ir", 9.59, -3.83, 1.92], ["Ir", 11.53, -1.93, 1.95], ["Ir", 13.42, 0.02, 1.93], ["Ir", 5.74, -9.62, 3.82], ["Ir", 7.64, -7.67, 3.83], ["Ir", 9.6, -5.78, 3.86], ["Ir", 11.5, -3.84, 3.84], ["Ir", 13.43, -1.93, 3.87], ["Ir", 15.33, 0.0, 3.84], ["Ir", 5.75, -11.51, 5.77], ["Ir", 7.65, -9.61, 5.75], ["Ir", 15.35, -1.87, 5.76], ["Ir", 11.47, -7.71, 7.65], ["Ir", 13.44, -5.78, 7.66], ["Ir", 15.34, -3.83, 7.66], ["Ir", 1.93, -3.87, -1.92], ["Ir", 3.83, -1.91, -1.91], ["Ir", 5.72, 0.0, -1.92], ["Ir", 3.81, -3.86, 0.02], ["Ir", 5.75, -1.93, 0.01], ["Ir", 7.71, -0.03, -0.05], ["Ir", 9.6, 1.88, 0.01], ["Ir", 3.83, -5.76, 1.92], ["Ir", 5.77, -3.84, 1.89], ["Ir", 7.65, -1.92, 1.92], ["Ir", 9.59, 0.02, 1.92], ["Ir", 11.49, 1.92, 1.92], ["Ir", 3.85, -7.66, 3.83], ["Ir", 5.77, -5.77, 3.83], ["Ir", 7.68, -3.86, 3.81], ["Ir", 9.58, -1.92, 3.83], ["Ir", 11.5, -0.03, 3.84], ["Ir", 5.77, -7.69, 5.75], ["Ir", 7.66, -5.74, 5.76], ["Ir", 9.58, -3.85, 5.75], ["Ir", 11.49, -1.93, 5.74], ["Ir", 5.74, -9.61, 7.67], ["Ir", 7.66, -7.69, 7.69], ["Ir", 9.57, -5.77, 7.67], ["Ir", 1.91, -1.92, 0.01], ["Ir", 3.84, -0.01, 0.0], ["Ir", 5.76, 1.92, -0.01], ["Ir", 1.92, -3.84, 1.93], ["Ir", 3.84, -1.91, 1.91], ["Ir", 5.74, 0.01, 1.91], ["Ir", 3.86, -3.86, 3.82], ["Ir", 3.87, -5.77, 5.75], ["Ir", 3.85, -7.68, 7.67], ["Ir", 3.85, -9.61, 9.57]]}, "run_times": ["relaxations with the learned potential PET-MAD, and not DFT, 4 runs (208 atoms): 32 to 37 s each on 4 vCPUs (AMD EPYC).", "PBEsol relaxation, in VASP, 4 runs (208 atoms): 1,807 to 3,249 s each on 32 vCPUs (AMD EPYC).", "r²SCAN single point with optical matrix elements, in VASP, 6 runs (208 atoms): 3,081 to 16,129 s each on 32 vCPUs (AMD EPYC, Intel Xeon).", "PBEsol single point with optical matrix elements, in VASP, 6 runs (208 atoms): 2,370 to 5,760 s each on 32 vCPUs (AMD EPYC).", "LDA single point with optical matrix elements, in VASP, 6 runs (208 atoms): 1,721 to 7,186 s each on 32 vCPUs (AMD EPYC, Intel Xeon)."]}